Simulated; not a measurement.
{"formula": "Sn2OF5", "space_group": "C2/m", "property": "dielectric response", "method": {"name": "r²SCAN perturbation theory, at 0 K", "program": "dft", "known_error": "In our tests against measurements, in r²SCAN, electronic permittivities of main-group and closed-shell compounds were typically 4% too high (65 crystals), and static ones under 20 were 4% off (85, mostly measured at room temperature)."}, "notes": ["The indices and the reflectance, at normal incidence, hold well below the gap and above the vibrations, and the polarisability is by Clausius and Mossotti's relation. A single permittivity is a mean over directions, and the single index and the reflectance follow from the mean electronic permittivity. The principal indices are listed lowest first, and the birefringence is their spread.", "Tensors have x along a and y in the plane of a and b, and a Born tensor is that of the atom at its site's listed position, with a row for each direction of the field. An element's sites are numbered in the structure's order.", "The listed frequencies are harmonic, at Γ and transverse, with each degenerate set given once. Stability away from Γ wasn't calculated.", "The values leave out spin–orbit coupling.", "The remaining notes are on the crystal's structure and ground state.", "The gap of a halide in r²SCAN is typically 25 to 35% too narrow, by our tests."], "structure": {"cell": {"a": 9.185, "b": 6.685, "c": 8.33, "beta": 116.46}, "sites": [["Sn", "2a", 0, 0, 0], ["Sn", "2c", 0, 0, 0.5], ["Sn", "4i", 0.4718, 0, 0.1759], ["O", "4g", 0, 0.3053, 0], ["F", "4i", 0.1038, 0, 0.2609], ["F", "4i", 0.2225, 0, -0.0014], ["F", "4i", 0.2994, 0, 0.6473], ["F", "8j", 0.087, 0.2908, 0.7001]], "relaxed_in": "r²SCAN", "starting_structure": "a measured one from the Crystallography Open Database"}, "values": {"static_permittivity": 13.5, "electronic_permittivity": 2.88, "ionic_permittivity": 10.7, "refractive_index": 1.7, "principal_refractive_indices": [1.647, 1.717, 1.722], "birefringence": 0.075, "reflectance_below_the_gap": 0.067, "electronic_polarisability_Å3_per_formula_unit": 10.5, "static_permittivity_tensor": [[11.3, 0, -1.8], [0, 14.3, 0], [-1.8, 0, 15.0]], "electronic_permittivity_tensor": [[2.74, 0, -0.07], [0, 2.95, 0], [-0.07, 0, 2.94]], "born_charges_e": [{"site": "Sn1", "mean": 4.1, "tensor": [[3.97, 0, -0.32], [0, 4.76, 0], [0.34, 0, 3.58]]}, {"site": "Sn2", "mean": 3.55, "tensor": [[3.15, 0, -0.23], [0, 3.5, 0], [0, 0, 4.01]]}, {"site": "Sn3", "mean": 4.05, "tensor": [[4.1, 0, 0.2], [0, 4.06, 0], [-0.37, 0, 4.0]]}, {"site": "O", "mean": -1.82, "tensor": [[-1.26, 0, 0.3], [0, -2.58, 0], [0.47, 0, -1.62]]}, {"site": "F1", "mean": -1.16, "tensor": [[-0.95, 0, 0.52], [0, -0.86, 0], [0.38, 0, -1.66]]}, {"site": "F2", "mean": -1.27, "tensor": [[-2.07, 0, -0.42], [0, -0.81, 0], [-0.36, 0, -0.93]]}, {"site": "F3", "mean": -1.2, "tensor": [[-1.72, 0, -0.75], [0, -0.65, 0], [-0.76, 0, -1.24]]}, {"site": "F4", "mean": -1.22, "tensor": [[-0.83, 0.29, 0.21], [0.29, -1.64, -0.72], [0.23, -0.62, -1.17]]}], "infrared_active_frequencies_cm-1": [63, 82, 88, 96, 97, 123, 130, 163, 174, 175, 187, 207, 216, 258, 277, 279, 326, 458, 498, 507, 535, 569, 602, 604], "permittivity_that_each_adds": [1.68, 0.03, 1.01, 1.99, 2.37, 0.94, 0.04, 0.46, 0.1, 0.38, 0.05, 0.19, 0.0, 0.11, 0.04, 0.26, 0.04, 0.05, 0.11, 0.27, 0.24, 0.07, 0.01, 0.24], "other_optical_frequencies_cm-1": [47, 91, 107, 111, 138, 159, 165, 195, 209, 217, 239, 253, 305, 312, 445, 491, 509, 533, 559, 600, 735], "highest_polar_longitudinal_frequency_cm-1": 693}, "ground_state": {"method": "r²SCAN", "program": "dft", "energy_above_hull_meV_per_atom": 0, "magnetic_order": "none"}, "notes_on_the_results": {"notes": ["Of the 10.7 that the ions add to the mean permittivity, 2.37 comes from the vibration at 97 cm⁻¹ (kinetic energy 81% Sn and 16% F), 1.99 from that at 96 cm⁻¹ (64% Sn and 35% F) and 1.68 from that at 63 cm⁻¹ (67% Sn and 30% F). The polar vibrations' mean frequency, weighted by what each adds and taken over inverse squares, is 97 cm⁻¹.", "The lowest optical vibration's kinetic energy is 85% F, and the highest one's 93% O.", "The structure's symmetry forbids piezoelectricity."]}, "run_times": {"this_property": ["r²SCAN DFPT Γ-point phonons, permittivity and Born charges with their ground state (16 atoms, 48 k-points, 384-point k-mesh for the field's response in a reduced basis): 8.2 min on 16 vCPUs (AMD EPYC)."]}}